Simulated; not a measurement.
{"series": "Ions by the loss of OMe from SnMe(OMe)ₙ, in the gas", "what_changes": "the number of OMe ligands, n", "about": "These values are gathered from the members' own records, and the series may have further members that aren't given here. A pair of members is compared in the methods that have both. The methods disagree on it if two put it in opposite orders, each by more than any stated margin, and it's otherwise too close to tell if one is within that margin. Signs are counted likewise. A percentage is null where the mean size is within the margin. Agreement between methods doesn't show that they're right.", "quantities": [{"quantity": "the threshold at 0 K of dissociative attachment, with the electron on what is lost, in eV", "methods_and_checks": ["A threshold is the least energy that an electron has to bring for the parts at rest, with no barrier or resonance calculated, and a negative one means that the step gives out energy. Single points in PySCF, in a triple-zeta basis with diffuse functions (quadruple zeta for CCSD(T)), on ωB97X-D3(BJ) structures, with a shared spin–orbit shift and, unless the value is vertical, zero-point energy. A member may never have been made. Each ion has the lowest form that any start reached. Other isomers weren't searched for, and may lie lower. Thresholds of attachment aren't checked against measurements."], "members": [{"member": "e⁻ + SnMe(OMe) → SnMe + OCH3⁻", "ωB97M-V": 1.85, "PBE0-D3(BJ)": 1.81, "r²SCAN-D4": 1.84, "B2GP-PLYP-D3(BJ)": 1.92, "CCSD(T)": 1.91}, {"member": "e⁻ + SnMe(OMe)2 → SnMe(OMe) + OCH3⁻", "ωB97M-V": 0.3, "PBE0-D3(BJ)": 0.36, "r²SCAN-D4": 0.43, "B2GP-PLYP-D3(BJ)": 0.29, "CCSD(T)": 0.32}, {"member": "e⁻ + SnMe(OMe)3 → SnMe(OMe)2 + OCH3⁻", "ωB97M-V": 1.8, "PBE0-D3(BJ)": 1.68, "r²SCAN-D4": 1.58, "B2GP-PLYP-D3(BJ)": 1.8}], "agreement": {"margin": 0.05, "all methods": {"on_each_member's_sign": {"agree": 3, "disagree": 0}, "on_each_pair's_order": {"agree": 2, "disagree": 0, "too_close_to_tell": 1}}, "PBE0-D3(BJ) against ωB97M-V": {"on_each_member's_sign": {"agree": 3, "disagree": 0}, "on_each_pair's_order": {"agree": 2, "disagree": 0, "too_close_to_tell": 1}, "mean_difference": -0.0333, "mean_absolute_difference_as_percent_of_the_mean_size": 5.6, "mean_absolute_difference_in_changes_between_members_as_percent_of_their_mean_size": 11.6}, "r²SCAN-D4 against ωB97M-V": {"on_each_member's_sign": {"agree": 3, "disagree": 0}, "on_each_pair's_order": {"agree": 2, "disagree": 0, "too_close_to_tell": 1}, "mean_difference": -0.0333, "mean_absolute_difference_as_percent_of_the_mean_size": 9.1, "mean_absolute_difference_in_changes_between_members_as_percent_of_their_mean_size": 22.6}, "B2GP-PLYP-D3(BJ) against ωB97M-V": {"on_each_member's_sign": {"agree": 3, "disagree": 0}, "on_each_pair's_order": {"agree": 2, "disagree": 0, "too_close_to_tell": 1}, "mean_difference": 0.02, "mean_absolute_difference_as_percent_of_the_mean_size": 2.0, "mean_absolute_difference_in_changes_between_members_as_percent_of_their_mean_size": 5.2}, "CCSD(T) against ωB97M-V": {"on_each_member's_sign": {"agree": 2, "disagree": 0}, "on_each_pair's_order": {"agree": 1, "disagree": 0}, "mean_difference": 0.04, "mean_absolute_difference_as_percent_of_the_mean_size": 3.7, "mean_absolute_difference_in_changes_between_members_as_percent_of_their_mean_size": 2.6}}}, {"quantity": "the threshold at 0 K of dissociative ionisation, in eV", "methods_and_checks": ["A threshold is the least energy that an electron has to bring for the parts at rest, with no barrier or resonance calculated, and a negative one means that the step gives out energy. Single points in PySCF, in a triple-zeta basis with diffuse functions (quadruple zeta for CCSD(T)), on ωB97X-D3(BJ) structures, with a shared spin–orbit shift and, unless the value is vertical, zero-point energy. A member may never have been made. Each ion has the lowest form that any start reached. Other isomers weren't searched for, and may lie lower. The check that follows covers only the members that are marked as within it. On 16 measured thresholds of dissociative ionisation (of halomethanes, three hydrides and three carbonyls), ωB97M-V is off by a mean of 0.25 eV (2.1%), which passes the limit of 3% that was set beforehand, as do its trends."], "members": [{"member": "e⁻ + SnMe(OMe) → SnMe⁺ + OCH3 + 2 e⁻", "ωB97M-V": 10.04, "PBE0-D3(BJ)": 9.97, "r²SCAN-D4": 10.1, "B2GP-PLYP-D3(BJ)": 10.14, "CCSD(T)": 10.23}, {"member": "e⁻ + SnMe(OMe)2 → SnMe(OMe)⁺ + OCH3 + 2 e⁻", "ωB97M-V": 9.85, "PBE0-D3(BJ)": 9.69, "r²SCAN-D4": 9.71, "B2GP-PLYP-D3(BJ)": 9.82, "CCSD(T)": 10.0}, {"member": "e⁻ + SnMe(OMe)3 → SnMe(OMe)2⁺ + OCH3 + 2 e⁻", "ωB97M-V": 10.26, "PBE0-D3(BJ)": 10.06, "r²SCAN-D4": 10.06, "B2GP-PLYP-D3(BJ)": 10.24}], "agreement": {"margin": 0.05, "all methods": {"on_each_member's_sign": {"agree": 3, "disagree": 0}, "on_each_pair's_order": {"agree": 2, "disagree": 0, "too_close_to_tell": 1}}, "PBE0-D3(BJ) against ωB97M-V": {"on_each_member's_sign": {"agree": 3, "disagree": 0}, "on_each_pair's_order": {"agree": 3, "disagree": 0}, "mean_difference": -0.143, "mean_absolute_difference_as_percent_of_the_mean_size": 1.4, "mean_absolute_difference_in_changes_between_members_as_percent_of_their_mean_size": 31.7}, "r²SCAN-D4 against ωB97M-V": {"on_each_member's_sign": {"agree": 3, "disagree": 0}, "on_each_pair's_order": {"agree": 2, "disagree": 0, "too_close_to_tell": 1}, "mean_difference": -0.0933, "mean_absolute_difference_as_percent_of_the_mean_size": 1.3, "mean_absolute_difference_in_changes_between_members_as_percent_of_their_mean_size": 63.4}, "B2GP-PLYP-D3(BJ) against ωB97M-V": {"on_each_member's_sign": {"agree": 3, "disagree": 0}, "on_each_pair's_order": {"agree": 3, "disagree": 0}, "mean_difference": 0.0167, "mean_absolute_difference_as_percent_of_the_mean_size": 0.5, "mean_absolute_difference_in_changes_between_members_as_percent_of_their_mean_size": 31.7}, "CCSD(T) against ωB97M-V": {"on_each_member's_sign": {"agree": 2, "disagree": 0}, "on_each_pair's_order": {"agree": 1, "disagree": 0}, "mean_difference": 0.17, "mean_absolute_difference_as_percent_of_the_mean_size": 1.7, "mean_absolute_difference_in_changes_between_members_as_percent_of_their_mean_size": 21.1}}}, {"quantity": "the threshold at 0 K of dissociative attachment, with the electron on what remains, in eV", "methods_and_checks": ["A threshold is the least energy that an electron has to bring for the parts at rest, with no barrier or resonance calculated, and a negative one means that the step gives out energy. Single points in PySCF, in a triple-zeta basis with diffuse functions (quadruple zeta for CCSD(T)), on ωB97X-D3(BJ) structures, with a shared spin–orbit shift and, unless the value is vertical, zero-point energy. A member may never have been made. Each ion has the lowest form that any start reached. Other isomers weren't searched for, and may lie lower. Thresholds of attachment aren't checked against measurements."], "members": [{"member": "e⁻ + SnMe(OMe) → SnMe⁻ + OCH3", "ωB97M-V": 2.49, "PBE0-D3(BJ)": 2.25, "r²SCAN-D4": 2.19, "B2GP-PLYP-D3(BJ)": 2.58, "CCSD(T)": 2.53}, {"member": "e⁻ + SnMe(OMe)2 → SnMe(OMe)⁻ + OCH3", "ωB97M-V": 1.1, "PBE0-D3(BJ)": 1.02, "r²SCAN-D4": 1.04, "B2GP-PLYP-D3(BJ)": 1.17, "CCSD(T)": 1.18}, {"member": "e⁻ + SnMe(OMe)3 → SnMe(OMe)2⁻ + OCH3", "ωB97M-V": 0.8, "PBE0-D3(BJ)": 0.74, "r²SCAN-D4": 0.66, "B2GP-PLYP-D3(BJ)": 0.89}], "agreement": {"margin": 0.05, "all methods": {"on_each_member's_sign": {"agree": 3, "disagree": 0}, "on_each_pair's_order": {"agree": 3, "disagree": 0}}, "PBE0-D3(BJ) against ωB97M-V": {"on_each_member's_sign": {"agree": 3, "disagree": 0}, "on_each_pair's_order": {"agree": 3, "disagree": 0}, "mean_difference": -0.127, "mean_absolute_difference_as_percent_of_the_mean_size": 8.7, "mean_absolute_difference_in_changes_between_members_as_percent_of_their_mean_size": 10.7}, "r²SCAN-D4 against ωB97M-V": {"on_each_member's_sign": {"agree": 3, "disagree": 0}, "on_each_pair's_order": {"agree": 3, "disagree": 0}, "mean_difference": -0.167, "mean_absolute_difference_as_percent_of_the_mean_size": 11.4, "mean_absolute_difference_in_changes_between_members_as_percent_of_their_mean_size": 14.2}, "B2GP-PLYP-D3(BJ) against ωB97M-V": {"on_each_member's_sign": {"agree": 3, "disagree": 0}, "on_each_pair's_order": {"agree": 3, "disagree": 0}, "mean_difference": 0.0833, "mean_absolute_difference_as_percent_of_the_mean_size": 5.7, "mean_absolute_difference_in_changes_between_members_as_percent_of_their_mean_size": 1.2}, "CCSD(T) against ωB97M-V": {"on_each_member's_sign": {"agree": 2, "disagree": 0}, "on_each_pair's_order": {"agree": 1, "disagree": 0}, "mean_difference": 0.06, "mean_absolute_difference_as_percent_of_the_mean_size": 3.3, "mean_absolute_difference_in_changes_between_members_as_percent_of_their_mean_size": 2.9}}}]}